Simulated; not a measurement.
{"formula": "C4H6CuO5", "space_group": "Pmn2_1", "property": "one free layer's structure and bands, and the energy to peel it off the crystal", "method": {"name": "r²SCAN+rVV10, with HSE06 for the gap that is marked so", "program": "dft", "known_error": "Layers with moments or a Hubbard U are all but untested against measurement, and in our tests of r²SCAN+rVV10 on others its exfoliation energies lay within the wide scatter of measurements for three crystals and 35% under the one measurement for a fourth, the gaps of 11 monolayers were on average a fifth narrower than tunnelling spectra give on a substrate (which itself narrows them), and the ionisation energies of three dichalcogenides were within 0.15 eV of the usual values on a substrate, so that with the narrow gaps their affinities came out 0.4 to 0.6 eV too large, while wide-gap BN's ionisation energy was 1.5 eV too small. Those tests were all without HSE06."}, "notes": ["Energies are for each Å² that the layer has in the crystal.", "The layers touch through hydrogen atoms and may be held by hydrogen bonds, which hold none of the crystals in our tests.", "X lies along the layer's a, and Y along its b.", "Here k is in the reciprocal vectors of the layer's cell.", "The layer's values leave out spin–orbit coupling.", "The free layer keeps the order of spins that it has within the crystal, and no other was tried.", "The shortest contact between the crystal's layers is H–H.", "The layer was relaxed with about 14 Å of vacuum between its images, keeping its symmetry, and wasn't tested for distortions or unstable vibrations. Its cell is converged to about 0.3% by its stress, with any steps made between relaxations in fixed cells.", "The space group and the ground state are the bulk crystal's, as are the sizes of the errors in the later notes, though their warnings about the method hold for the layer too.", "The remaining notes are on the crystal's structure and ground state.", "r²SCAN binds monovalent Cu in oxides too weakly against divalent Cu and the metal, by about 0.1 eV for each Cu atom in our test against measurement. So it makes Cu₂O unstable against CuO and Cu, though the real one is stable.", "Without a U, the gap in r²SCAN+rVV10 of a compound with moments on an open d shell can be several times too narrow.", "r²SCAN+rVV10 can choose the wrong magnetic order, or give one to a crystal that really has none."], "caution": "Some of these results are doubtful; see the notes after them.", "structure": {"free_layer": {"layer_group_in_its_standard_setting": "pm2_1n", "cell": {"a": 6.91, "b": 6.989, "gamma": 90.0}, "columns": ["element", "x", "y", "height_Å", "moment_within_its_sphere_μB"], "atoms": [["Cu", 0.0548, 0.0, -0.519, 0.69], ["Cu", 0.5548, 0.5, 0.519, 0.69], ["H", 0.8807, 0.3731, -3.998, 0.0], ["H", 0.8807, 0.6269, -3.998, 0.0], ["H", 0.0676, 0.5, -3.183, 0.0], ["H", 0.6384, 0.5, -2.351, 0.0], ["H", 0.2782, 0.3891, -0.951, 0.0], ["H", 0.2782, 0.6109, -0.951, 0.0], ["H", 0.7782, 0.1109, 0.951, 0.0], ["H", 0.7782, 0.8891, 0.951, 0.0], ["H", 0.1384, 0.0, 2.351, 0.0], ["H", 0.5676, 0.0, 3.183, 0.0], ["H", 0.3807, 0.1269, 3.998, 0.0], ["H", 0.3807, 0.8731, 3.998, 0.0], ["C", 0.9136, 0.5, -3.408, 0.0], ["C", 0.7942, 0.5, -2.136, 0.01], ["C", 0.8249, 0.323, -1.268, 0.0], ["C", 0.8249, 0.677, -1.268, 0.0], ["C", 0.3249, 0.177, 1.268, 0.0], ["C", 0.3249, 0.823, 1.268, 0.0], ["C", 0.2942, 0.0, 2.136, 0.01], ["C", 0.4136, 0.0, 3.408, 0.0], ["O", 0.947, 0.202, -1.643, 0.06], ["O", 0.947, 0.798, -1.643, 0.06], ["O", 0.3502, 0.5, -1.27, 0.0], ["O", 0.7251, 0.3042, -0.208, 0.05], ["O", 0.7251, 0.6958, -0.208, 0.05], ["O", 0.2251, 0.1958, 0.208, 0.05], ["O", 0.2251, 0.8042, 0.208, 0.05], ["O", 0.8502, 0.0, 1.27, 0.0], ["O", 0.447, 0.298, 1.643, 0.06], ["O", 0.447, 0.702, 1.643, 0.06]], "relaxed_in": "r²SCAN+rVV10"}, "bulk_crystal": {"cell": {"a": 7.031, "b": 6.029, "c": 6.579}, "sites": [["Cu", "2a", 0, 0.0851, 0], ["H", "2a", 0, 0.4732, 0.5446], ["H", "2a", 0, 0.5861, 0.0872], ["H", "4b", 0.1103, 0.8575, 0.7054], ["H", "4b", 0.1264, 0.3275, 0.3547], ["C", "2a", 0, 0.427, 0.3843], ["C", "2a", 0, 0.631, 0.2492], ["C", "4b", 0.1769, 0.7748, 0.275], ["O", "2a", 0, 0.8006, 0.7784], ["O", "4b", 0.1958, 0.9478, 0.1667], ["O", "4b", 0.2005, 0.2842, 0.9028]], "relaxed_in": "r²SCAN+rVV10", "starting_structure": "a measured one from the Crystallography Open Database"}}, "values": {"exfoliation_energy_meV_per_Å2": 19.0, "exfoliation_energy_meV_per_atom": 28, "layer_band_gap_eV": 1.72, "layer_gap_is_direct": null, "layer_least_direct_gap_within_one_spin_eV": 1.76, "layer_least_direct_gap_at": "a point near k = (0.03, 0.37)", "layer_band_gap_hse06_eV": 4.13, "layer_ionisation_energy_eV": 6.04, "layer_electron_affinity_eV": 4.32, "layer_magnetic_order": "ferromagnetic", "layer_net_moment_μB_per_formula_unit": 1.0, "layer_thickness_between_outermost_nuclei_Å": 8.0, "layer_strain_when_freed_percent": {"least": -0.6, "greatest": 5.0}, "layer_spacing_in_the_crystal_Å": 6.03, "shortest_contact_between_layers_Å": 2.37}, "ground_state": {"method": "r²SCAN+rVV10", "program": "dft", "energy_above_hull_meV_per_atom": 114, "magnetic_order": "ferromagnetic", "kind_of_order_is_decided_in_this_method": false}, "notes_on_the_results": {"notes": ["The layer's gap comes out indirect, with its valence top at Γ and its conduction bottom at a point 0.8 of the way from Γ to Y, but by under 0.1 eV, too little for the method to settle.", "In HSE06, by the DFT code, at the same positions and without spin–orbit coupling, the layer's gap is 4.13 eV. The crystal's gap in HSE06 is 4.06 eV.", "The remaining notes are on the crystal's structure and ground state.", "The magnetic order is undecided, since the lowest states are too close to rank with confidence."]}, "run_times": {"this_property": ["r²SCAN+rVV10 single point, 5 runs (32 atoms, spin-polarised): from 19 s (80 k-points) to 34 s (16 k-points, cell with vacuum) on 16 vCPUs (AMD EPYC), summing to 2.1 min.", "r²SCAN+rVV10 relaxation in a fixed cell, 6 runs (32 atoms, 16 k-points, spin-polarised, cell with vacuum): from 36 s (6 steps) to 46 s (9 steps) on 16 vCPUs (AMD EPYC), summing to 4.2 min.", "r²SCAN+rVV10 single point with band energies, 2 runs (32 atoms, 16 k-points, spin-polarised, cell with vacuum): 32 s (bands at 17 k-points) and 73 s (bands at 48 k-points) on 16 vCPUs (AMD EPYC).", "HSE06 single point with band energies (32 atoms, 9 k-points, bands at 2 k-points, spin-polarised, cell with vacuum): 67 s on 32 vCPUs (AMD EPYC).", "HSE06 single point with band energies (32 atoms, 36 k-points, bands at 4 k-points, spin-polarised): 81 s on 16 vCPUs (AMD EPYC).", "Together these used 3.1 vCPU-hours."]}}